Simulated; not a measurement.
{"formula": "BaCa3Rh", "space_group": "Pm-3m", "property": "Bader charges", "method": {"name": "r²SCAN, with Bader's analysis of the density", "program": "our DFT code", "known_error": "In our tests on over 100 crystals, our DFT code's and VASP's mean charges of an element differed by 0.01 e in the median, and by about 0.3 e at most, in perchlorates, where our DFT code's match a calculation with all the electrons."}, "notes": ["A Bader charge is not an oxidation state: in a salt it's usually smaller, and in an alloy it also counts how the atoms share the space.", "Our own script averages the atoms' charges, and gives any maximum of the density on a bond between two like atoms of a non-metal or metalloid to those atoms.", "The remaining notes are on the crystal's structure and ground state.", "r²SCAN can give a metal moments that are too large, or that the real one lacks, and can choose the wrong order."], "caution": "Some of these results are doubtful; see the notes after them.", "values": {"mean_charges_e": null}, "structure": {"cell": {"a": 5.694}, "sites": [["Ba", "1a", 0, 0, 0], ["Ca", "3c", 0, 0.5, 0.5], ["Rh", "1b", 0.5, 0.5, 0.5]], "relaxed_in": "r²SCAN", "starting_structure": "a calculated one from the Alexandria database"}, "ground_state": {"method": "r²SCAN", "program": "our DFT code", "energy_above_hull_meV_per_atom": 20, "magnetic_order": "antiferromagnetic"}, "notes_on_the_results": {"notes": ["A run for this analysis departs from the ground state's: a moment differs by 0.18 μB. So one of the two isn't converged, or they are in different states. For that reason its figures, which follow, don't count as the crystal's values.", "Bader charges, in e, as each element's mean: Ba +0.69, Ca +1.02 and Rh −3.76.", "The atoms' regions have mean volumes, in Å³, of: Ba 43.1, Ca 22.4 and Rh 74.2.", "The remaining notes are on the crystal's structure and ground state.", "In its magnetic order, a distortion shifts atoms by up to 0.03 Å, which is averaged out in the structure that is given."]}, "run_times": {"this_property": ["Our DFT code, r²SCAN single point with Bader charges, 2 runs (20 atoms, 256 k-points, spin-polarised): 1.8 to 2.1 min each on 16 vCPUs."]}}